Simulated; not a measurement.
{"formula": "Ba2MnSnO6", "space_group": "Fm-3m", "property": "refractive index and optical absorption", "method": {"name": "r²SCAN+U by independent particles, moved to HSE06's gap, without excitons, local fields, phonons or spin–orbit coupling", "program": "dft", "known_error": "We have no test on magnets, and in our tests on 54 other crystals with direct gaps over 1.2 eV, it missed the refractive index measured below the gap by 3% on average."}, "notes": ["The onsets share the error of HSE06's gap. In our tests on 44 magnetic insulators of 3d metals, HSE06 missed the measured gap, mostly an edge of absorption, by 0.7 eV on average, and was usually too wide.", "The remaining notes are on the crystal's structure and ground state.", "In our tests on oxides, the gap in r²SCAN with a U missed measured ones by 0.5 eV on average, and was about as often too wide as too narrow.", "r²SCAN+U can choose the wrong magnetic order, or give one to a crystal that really has none."], "caution": "Some of these results are doubtful; see the notes after them.", "structure": {"cell": {"a": 8.035}, "sites": [["Ba", "8c", 0.25, 0.25, 0.25], ["Mn", "4a", 0, 0, 0], ["Sn", "4b", 0.5, 0.5, 0.5], ["O", "24e", 0.2418, 0, 0]], "relaxed_in": "r²SCAN+U (U = 1.7 eV on Mn)", "starting_structure": "a calculated one from the Alexandria database"}, "values": {"refractive_index_at_long_wavelengths": 2.33, "electronic_permittivity": 5.45, "refractive_index_at_589_nm": 2.54, "abbe_number": null, "onset_of_direct_absorption_at_1_per_μm_eV": 2.49, "onset_above_band_gap_eV": 0.9, "onset_of_direct_absorption_at_10_per_μm_eV": 2.92, "direct_absorption_at_589_nm_per_μm": 0.11, "efficiency_of_an_ideal_solar_cell_0.5_μm_thick_by_direct_absorption_percent": 9.2}, "ground_state": {"method": "r²SCAN+U", "program": "dft", "energy_above_hull_meV_per_atom": 71, "magnetic_order": "antiferromagnetic"}, "notes_on_the_results": {"notes": ["Every transition is moved up by 0.98 eV, which makes the least direct gap 1.70 eV, as in HSE06. The band gap in HSE06 is 1.59 eV, and without phonons nothing is absorbed between the two.", "The transition across r²SCAN+U's least direct gap is forbidden or nearly so: its Kane energy 2|p|²/m is under 0.01 eV. The first transition at that point whose mean Kane energy is 1 eV or more lies 1.05 eV higher.", "Direct absorption that is under 1 per μm, but can still matter in a thick piece, begins at the least direct gap of 1.70 eV.", "The polarisations' onsets lie close together: their spread, from where one reaches 1 per μm to where all do, is 0.02 eV.", "Up to 9 eV, the mean ε₂, smoothed by 0.1 eV, has peaks of 5.7 at 3.4 eV, 8.1 at 5.2 eV and 3.0 at 7.1 eV.", "Light of 589 nm lies above the direct gap, so the index there is the real part of a complex one, which we haven't tested and which can change fast with the wavelength. The mean index rises by 0.2784 from 656 to 486 nm, for an Abbe number of 5.5, which doesn't count, since the crystal absorbs at or near those wavelengths.", "Sunlight (AM1.5G) offers 25.9 mA/cm² above the band gap of 1.59 eV, of which a film 500 nm thick on a mirror, with no reflection at its front, absorbs 8.0 by direct transitions. With only the radiative loss of a perfect absorber with that gap, a film's efficiency would be 9.2%. That is as uncertain as the absorption near the edge.", "The shift exceeds the gap that it corrects, so the strength of the absorption near the edge is uncertain. Where that absorption is strong, the index is uncertain too, even at long wavelengths. In a magnet one shift for all transitions is crude, and those within an ion's own shell, which colour many such crystals, are missing. Its magnetic order, with its orbitals, has less symmetry than the given structure, and so adds to any difference between polarisations. Domains, or warmth, would average that part out.", "The order of its spins splits polarisations that the given structure makes alike, so the spread of the onsets is unsure, and the birefringence may owe something to that order."]}, "run_times": {"this_property": ["HSE06 single point with band energies (20 atoms, 32 k-points, bands at 2 k-points, spin-polarised): 25 s on 16 vCPUs (AMD EPYC).", "r²SCAN+U single point with independent-particle optics (20 atoms, 216 k-points, 173 bands, k·p interpolation between the k-points, spin-polarised): 51 s on 16 vCPUs (AMD EPYC).", "r²SCAN+U single point with independent-particle optics (20 atoms, 216 k-points, 1 k-point for the optics, 56 empty bands, spin-polarised): 33 s on 16 vCPUs (AMD EPYC).", "Together these used 29 vCPU-minutes."]}}